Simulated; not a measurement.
{"formula": "La3SbO3", "space_group": "C2/m", "property": "point defect", "of": {"defect": "Zr on La's site", "site": ["La", "4i", 0.1279, 0, 0.8989]}, "method": {"name": "r²SCAN supercell at one k-point, searched from several starting structures in PBEsol, relaxed in VASP, given its energies by single points in our DFT code, corrected for its size, and set against HSE06's band edges", "program": "VASP 6.6.1 for the supercells' structures, with our DFT code for their energies, our DFT code for the band edges and the permittivity, and pydefect 0.10.1 for the correction", "known_error": "Twenty donors' levels were 0.15 eV from measured ones on average, but the seven deeper than 0.1 eV were 0.4 off and the worst 1.4; formation energies were 0.5 eV off for Schottky and Frenkel pairs, nearly all in halides, and a like calculation of neutral oxygen vacancies was 0.8 eV off. All those tests but the oxygen vacancies' had VASP's energies for the supercells, and not our DFT code's. The cells weren't relaxed again in our DFT code, which would usually change the energies only slightly."}, "caution": "Some of these results are doubtful; see the notes after them.", "structure": {"cell": {"a": 13.893, "b": 4.123, "c": 12.379, "beta": 118.66}, "sites": [["La", "4i", 0.1192, 0, 0.4442], ["La", "4i", 0.1279, 0, 0.8989], ["La", "4i", 0.3462, 0, 0.7933], ["Sb", "4i", 0.377, 0, 0.317], ["O", "4i", 0.064, 0, 0.2024], ["O", "4i", 0.3104, 0, 0.589], ["O", "4i", 0.3392, 0, 0.9883]], "relaxed_in": "r²SCAN", "starting_structure": "a measured one from the Crystallography Open Database"}, "values": {"host_band_gap_eV": 1.3, "stable_charges": [1, 0, -2, -3], "further_charges_may_be_stable": true, "transition_levels": [{"charges": "+1/0", "above_valence_band_eV": 0.59, "below_conduction_band_eV": 0.71}, {"charges": "0/-2", "above_valence_band_eV": 0.82, "below_conduction_band_eV": 0.47}, {"charges": "-2/-3", "above_valence_band_eV": 0.94, "below_conduction_band_eV": 0.35}], "formation_energy_with_fermi_level_at_valence_band_top_eV": {"+1": 0.53, "0": 1.12, "-1": 1.99, "-2": 2.77, "-3": 3.72}, "formation_energy_with_fermi_level_in_mid_gap_eV": 1.12, "growth_for_these_energies": {"favours_the_defect": "most", "chemical_potentials_from_elements_at_0_K_eV": {"Zr": -0.23, "La": -0.6}, "in_equilibrium_with": ["solid La₂O₃ from the Materials Project", "solid La₇Sb₄O₄ (structure by analogy)", "solid La₂Zr₂O₇ from the Materials Project"]}, "unpaired_electrons": {"+1": 0, "0": 1, "-2": null, "-3": 2}}, "ground_state": {"method": "r²SCAN", "program": "our DFT code", "energy_above_hull_meV_per_atom": 0, "magnetic_order": "none"}, "notes_on_the_results": {"notes": ["Charges from +1 to −3 were calculated, in a supercell of 70 atoms whose images lie 12.4 Å apart. There, at one mean-value k-point, away from Γ, VASP relaxed 24 defect structures with PBEsol, and then, with r²SCAN, the best at each charge that the defect held. A relaxation stops, often at its first step in the second functional, once it is predicted to gain under 4 meV more in the first or 8 meV in the second, and that gain is counted. One that runs out of steps may have up to 50 meV left. The size correction (after Kumagai and Oba) uses a static permittivity of 23 to 31 by axis. Of three sites it is on the one that is lowest at a charge of +1, by 0.06 and 0.76 eV in PBEsol. Its other charges were started only there, and on another site its levels may differ.", "Aligned by the mean electrostatic potential, HSE06's valence-band top lies 0.09 eV below r²SCAN's, and its conduction-band bottom 0.21 eV above r²SCAN's, whose gap is 0.99 eV with the supercell's settings. These values leave out spin–orbit coupling, which narrows the ground state's gap by 0.03 eV. Unless it is said below, a deep level stays put while those edges move, so its depth changes by that edge's shift.", "The formation energies and levels are from single points in our DFT code with r²SCAN, at the same k-point, on the structures that VASP relaxed: the perfect cell's and the defect's at charges of +1, 0, −1, −2 and −3. The elements' energies are our DFT code's too, as the chemical potentials are. The structures, the spins, the orbitals that decide which states count and the relaxation that follows a capture are VASP's. So are r²SCAN's own gap and band edges above, and the energy by which the perfect crystal traps a carrier, which therefore compares only roughly with the energies here.", "The level (0/−2) takes more than one electron at once, but there the charge −1 lies 0.04 eV higher, so near that a negative U isn't shown.", "At a charge of +1, it has 4 O at 2.07 to 2.25 Å and 2 Sb at 3.22 Å, where La had 4 O at 2.34 to 2.59 Å and 2 Sb at 3.35 Å. At a charge of 0, with one unpaired electron and 55% of the atoms' spin on four La, it has 4 O at 2.06 to 2.26 Å and 2 Sb at 3.21 Å, where La had 4 O at 2.34 to 2.59 Å and 2 Sb at 3.35 Å. At a charge of −2, with one unpaired electron and 58% of the atoms' spin on four La, it has 3 O at 2.04 Å and 2 Sb at 3.46 to 3.50 Å, where La had 4 O at 2.34 to 2.59 Å and 2 Sb at 3.35 Å (of which 1 O is now 3.96 Å away), and lies 0.4 Å off the site, and one O atom has moved 1.0 Å away from the defect's site. At a charge of −3, with two unpaired electrons and 55% of the atoms' spin on two La and one Zr, it has 3 O at 2.05 to 2.10 Å and 1 Sb at 3.36 Å, where La had 4 O at 2.34 to 2.59 Å and 2 Sb at 3.35 Å (of which 1 Sb is now 3.69 Å away and 1 O is now 4.04 Å away), and lies 0.5 Å off the site, and one O atom has moved 1.0 Å away from the defect's site.", "At a charge of +1 the defect can capture an electron from the conduction-band bottom, which frees 0.71 eV. Its luminescence isn't settled, since with the atoms held the charge of 0 didn't stay on the defect, so these numbers are only for information. The atoms then move, by 2.9 amu^½ Å in mass-weighted distance, and give 0.62 eV to phonons, so the emission peaks at 0.09 eV. Of that relaxation, 0.10 eV is the correction for the cell's size, mostly for the ions' polarisation beyond it. The motion and its forces are only those within the cell. By the forces that set off that motion, the phonons' mean energy is 10 meV, and so the Huang–Rhys factor is 60. That makes the band 0.19 eV wide at half its height in the cold, and 0.42 eV at 300 K. The two states' parabolas cross 0.00 eV up, which is the classical barrier to capture without light. Any error in HSE06's gap passes into these energies.", "Where Zr has a partly filled d or f shell, its levels are less sure, since r²SCAN misplaces such a shell. The spin isn't settled, since with three unpaired electrons the charge of −2 lies only about 0.12 eV higher than with one. Much of the conduction-band bottom lies on La, whose 4f levels r²SCAN misplaces, so the defect's levels are less sure than usual. Not every starting structure settled in the search for a distortion that traps an electron at a charge of +1, so a lower state at a charge of 0 may have been missed.", "These further numbers aren't settled. At a charge of 0 the search for a trapped electron found one that is bound by 0.55 eV, but its level reached the gap's other edge, where this method can't follow it. The distortion that traps the electron costs 0.60 eV, so that its light would peak at 0.15 eV.", "O₂ is taken as no richer than at 1000 K and 1 bar, and all else is at 0 K. With the Fermi level less than 0.06 eV below the conduction-band bottom its energy is below zero, so it would form until it had pushed the Fermi level back.", "By this method, the last electron at a charge of −2 and −3 is bound hardly more deeply, if at all, than one that traps itself in the perfect crystal, which gains perhaps 0.42 eV with its self-interaction avoided. So it may belong or pass to the host, and those charges may not be stable. Each charge's spin was chosen at a k-point that splits degenerate levels, and in PBEsol unless another came close there, so a higher one may be the true one. Only the nearest neighbours are listed, so longer bonds may be left out.", "The remaining notes are on the crystal's structure and ground state.", "At its size, the gap in r²SCAN is typically 20 to 40% too narrow, by our tests, and can be under half the real one."]}, "run_times": {"this_property": ["Our DFT code, HSE06 single point with band energies (14 atoms, 54 k-points, bands at 4 k-points): 6.5 min on 16 vCPUs (AMD EPYC).", "Our DFT code, r²SCAN single point with band energies (14 atoms, 100 k-points, bands at 4 k-points): 23 s on 4 vCPUs (AMD EPYC).", "Our DFT code, r²SCAN DFPT Γ-point phonons, permittivity and Born charges with their ground state (14 atoms, 80 k-points, 405-point k-mesh for the density and further k-points of its own for the field's response): 3.0 min on 16 vCPUs (AMD EPYC).", "pydefect, finite-size charge corrections, 37 runs: 2 to 5 s each on 4 vCPUs, summing to 88 s.", "Our DFT code, r²SCAN single point, 6 runs (70 atoms, 1 k-point): from 85 s to 8.1 min (spin-polarised, charged cell) on 4 vCPUs (Intel Xeon), summing to 22 min.", "Its runs, timed or not, include those on the perfect crystal, and any on an element, but not those behind its hull of competing phases."]}}